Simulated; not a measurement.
{"material": "amorphous SiO₂/largely crystalline HfO₂ with an oxide layer of 75% Ti and 25% Y", "family": "dipole layers between amorphous silica and largely crystalline hafnia", "design": {"dopant": "Ti", "codopant": "Y", "share": 25}, "added_cations_1e14_per_cm2": {"Ti": 5.44, "Y": 1.81}, "method": "Learned potentials made this structure. NEP89 quenched the two films, and PET-MAD relaxed them, and then, with every mass set to 25 u, melted the middle of the stack at 5000 K, held it at 3200 K for 4.5 ps, cooled it to 1400 K in 9 ps and then to 100 K, and relaxed it. r²SCAN at 500 eV (PAW, Γ point, dipole correction) then relaxed it for up to 12 steps, towards 0.12 eV/Å. Atoms tagged 0 stayed where the potentials put them, and those tagged 2 moved as one body. The undoped stacks' and crystalline oxides' values were calculated beforehand in the DFT code, with the same PAW files. A threshold shift is the vacuum step of a blank, which is the same stack with a layer of HfO₂, less this stack's.", "check_against_measurements": "This method missed its check: for six elements, differences between mean shifts were 0.32 V off, where 0.25 was allowed and predicting no change gives 0.44. That supports a large change's direction, and not its size. The other quantities are unchecked. Measured with Ti alone, in other stacks: about +0.25 V for 1 nm of its oxide (Maeng et al., Applied Physics Letters 96, 082905, 2010). Measured with Y alone, in other stacks: −0.14 V for 0.1 nm of its oxide, and −0.22 V for 0.7 nm (Zheng et al., IEEE Transactions on Electron Devices, 2022).", "limits": "There is no silicon channel, gate metal or fixed charge, and the layer was put at the interface by hand. The potentials have no explicit long-range electrostatics. PET-MAD's energies favour large dipoles more than r²SCAN's do, so it probably exaggerates differences between layers. The slab's free faces can set its gap. The melt's height is fixed by an assumed volume for each oxide, which the added thickness mostly repeats.", "note": "This is one small glass. Its step scatters from glass to glass by 0.6 to 1.2 V, depending on the layer, so only the mean of many is a prediction. A state's shares are as the DFT code divides it among the atoms, and another division would give other shares.", "zero_of_the_shifts": "The blank only adds HfO₂ to HfO₂, which should shift nothing, yet its vacuum step lies 0.26 ± 0.05 V from that of the stack with no layer, for an unknown cause. So the zero of these shifts is unsure by about that much, and those from the blank were mostly more negative than the measured ones. This layer's mean shift is negative from the blank and positive from the stack with no layer, so the calculation doesn't show which way it moves a threshold.", "threshold_shift_of_all_cells_V": {"mean": -0.105, "standard_error": 0.063, "cells": 127, "mean_from_the_stack_with_no_layer": 0.158}, "r2SCAN": {"vacuum_step_hafnia_less_silica_eV": -2.208, "slab_gap_eV": 2.935, "highest_filled_state_shares": {"Si": 0.0, "O": 0.94, "Hf": 0.03, "Ti": 0.0, "Y": 0.02}, "lowest_empty_state_shares": {"Si": 0.0, "O": 0.2, "Hf": 0.06, "Ti": 0.74, "Y": 0.0}, "threshold_shift_V": 0.664, "largest_force_left_eV_per_angstrom": 0.266, "dopants": {"Ti": {"effective_coordination_number": 4.47, "oxygen_bond_angstrom": 1.876, "share_of_its_oxygens_on_Si": 0.32, "share_of_its_oxygens_on_Hf": 0.48}, "Y": {"effective_coordination_number": 3.79, "oxygen_bond_angstrom": 2.168, "share_of_its_oxygens_on_Si": 0.25, "share_of_its_oxygens_on_Hf": 0.25}}, "Si_O_Si_bridges": 43, "oxygens_on_one_Si": 10, "O_O_bonds": 0}, "structure_from_the_learned_potentials": {"cell_angstrom": [10.5, 10.5, 29.0], "elements": "Si O Si Si Si O O O O Si O O Si O O O O O Si O O Si O O Si Si O Si O Si O O O O Si O O Si O Si O O O Si Si O Si Si Si O Si O O O Si O O O O O O O O Si O O O O O Si O O Hf O Hf O O O O O O Hf O O O Hf Hf O Hf O O Hf Hf Hf O O Hf O Hf O O Hf Hf Hf O Hf O O O Hf O O Hf Hf Hf O O O O O O Hf O O Hf O O O O O O O O O O Hf O O Hf Hf O O O O O O O O Ti O O O Ti Y O Y O Ti O O O O O O Ti Ti Ti", "tags": "00001001110001000001110011011001110110111000011011000011100110111100100022121212221221212222211121112112212222112212212112211122222111111211111111111111111111111111111", "positions_angstrom": [[8.664, 9.329, 6.254], [10.185, 8.838, 6.193], [7.684, 6.596, 6.107], [7.259, 2.282, 8.533], [8.958, 8.626, 11.124], [2.057, 10.131, 6.175], [5.978, 1.662, 7.739], [2.83, 5.351, 11.092], [4.15, 7.554, 11.967], [2.822, 2.365, 9.154], [9.453, 3.037, 5.26], [3.985, 9.291, 7.65], [4.941, 5.082, 6.28], [10.4, 0.347, 9.496], [10.035, 4.465, 7.509], [1.264, 8.725, 8.238], [8.048, 9.364, 7.774], [1.68, 3.224, 8.306], [7.469, 8.053, 8.573], [6.086, 8.653, 16.385], [3.556, 7.329, 9.461], [2.562, 0.405, 11.557], [6.226, 5.941, 5.764], [8.746, 0.332, 5.643], [5.28, 4.411, 9.225], [3.95, 6.439, 10.769], [8.416, 2.32, 7.417], [9.21, 0.961, 10.472], [4.152, 3.257, 9.36], [5.539, 1.998, 6.193], [4.389, 0.881, 5.923], [1.027, 6.709, 12.324], [10.361, 8.374, 10.385], [7.84, 1.34, 9.697], [3.386, 0.126, 6.964], [2.544, 1.774, 10.659], [0.517, 5.19, 9.904], [2.026, 5.938, 6.127], [8.828, 10.221, 11.459], [4.86, 9.062, 11.834], [6.748, 3.702, 9.141], [6.88, 1.986, 5.27], [7.811, 8.13, 5.506], [4.512, 8.522, 8.951], [0.859, 4.606, 8.423], [9.643, 2.282, 11.28], [10.038, 3.249, 12.548], [1.22, 8.806, 6.617], [1.226, 5.43, 11.387], [5.253, 5.506, 10.429], [9.922, 4.499, 5.88], [8.8, 5.603, 5.485], [1.813, 5.718, 7.728], [5.887, 7.891, 8.432], [9.278, 2.355, 16.441], [0.857, 4.074, 12.177], [6.166, 8.976, 12.762], [4.932, 5.23, 7.884], [3.539, 5.602, 5.662], [2.082, 9.736, 10.525], [1.617, 0.521, 12.848], [0.9, 5.006, 5.364], [5.012, 9.381, 10.238], [0.784, 9.446, 9.608], [7.813, 8.106, 10.121], [8.757, 7.795, 12.479], [4.967, 3.49, 5.969], [1.839, 7.519, 5.874], [10.359, 2.639, 17.669], [8.409, 1.913, 5.846], [7.998, 6.759, 7.721], [3.024, 1.074, 8.208], [6.146, 5.205, 22.214], [7.258, 3.455, 21.924], [2.087, 8.709, 18.463], [9.979, 10.453, 21.726], [3.472, 5.419, 19.398], [7.588, 1.706, 23.738], [3.64, 7.457, 17.779], [4.779, 1.702, 23.69], [9.978, 3.448, 21.722], [3.482, 10.452, 23.313], [1.035, 7.001, 18.154], [2.01, 10.452, 21.921], [7.259, 10.457, 21.924], [5.734, 6.613, 16.042], [0.894, 1.702, 22.203], [5.92, 5.23, 20.086], [0.896, 8.702, 22.206], [2.338, 8.703, 23.736], [2.337, 1.705, 23.729], [8.734, 3.452, 23.311], [0.896, 5.201, 22.204], [9.997, 3.511, 19.58], [9.75, 0.988, 15.706], [7.939, 9.931, 14.438], [6.147, 8.706, 22.212], [6.33, 6.914, 18.2], [10.127, 6.87, 19.589], [8.737, 8.377, 19.547], [4.73, 10.455, 21.73], [4.692, 7.016, 19.583], [2.59, 5.616, 17.241], [8.733, 10.455, 23.313], [7.59, 5.204, 23.74], [1.879, 1.639, 17.798], [10.032, 1.703, 23.682], [4.78, 5.204, 23.689], [2.008, 6.952, 21.922], [6.144, 1.706, 22.213], [5.862, 0.124, 18.063], [3.584, 8.508, 15.128], [3.482, 6.952, 23.314], [3.48, 3.452, 23.313], [9.881, 10.245, 19.566], [9.977, 6.951, 21.722], [4.78, 8.702, 23.686], [3.402, 8.764, 19.952], [2.337, 5.202, 23.735], [7.719, 1.905, 16.852], [3.253, 1.651, 19.459], [8.736, 6.953, 23.314], [7.59, 8.709, 23.74], [0.392, 1.702, 20.016], [4.184, 3.525, 19.531], [2.545, 3.582, 17.956], [4.729, 6.953, 21.729], [10.032, 5.201, 23.679], [4.729, 3.453, 21.73], [2.009, 3.454, 21.918], [10.032, 8.698, 23.682], [6.69, 6.458, 14.244], [0.728, 8.689, 20.102], [5.942, 8.81, 20.014], [8.863, 7.74, 15.137], [7.151, 8.957, 18.28], [0.628, 5.096, 20.129], [7.258, 6.956, 21.929], [4.496, 0.016, 19.61], [7.08, 4.881, 18.413], [8.065, 0.479, 19.296], [8.041, 3.156, 19.25], [8.971, 5.421, 18.834], [8.838, 9.478, 17.326], [5.655, 3.334, 18.197], [1.644, 6.134, 15.648], [4.273, 5.387, 16.249], [3.311, 10.254, 17.695], [7.555, 8.114, 13.764], [0.572, 9.478, 14.844], [10.449, 2.279, 13.758], [9.081, 3.709, 15.619], [0.883, 0.903, 14.491], [1.71, 7.603, 14.159], [5.756, 1.675, 20.134], [6.785, 1.245, 14.854], [6.653, 3.308, 14.274], [7.802, 4.563, 14.524], [4.884, 0.575, 15.274], [1.963, 1.465, 15.841], [8.843, 4.264, 13.009], [7.1, 5.204, 16.437], [0.815, 10.35, 18.151], [3.94, 10.348, 12.252], [9.33, 9.415, 15.574], [6.917, 1.736, 18.622], [4.438, 9.643, 16.166]]}, "structure_after_r2SCAN": {"cell_angstrom": [10.5, 10.5, 29.0], "elements": "Si O Si Si Si O O O O Si O O Si O O O O O Si O O Si O O Si Si O Si O Si O O O O Si O O Si O Si O O O Si Si O Si Si Si O Si O O O Si O O O O O O O O Si O O O O O Si O O Hf O Hf O O O O O O Hf O O O Hf Hf O Hf O O Hf Hf Hf O O Hf O Hf O O Hf Hf Hf O Hf O O O Hf O O Hf Hf Hf O O O O O O Hf O O Hf O O O O O O O O O O Hf O O Hf Hf O O O O O O O O Ti O O O Ti Y O Y O Ti O O O O O O Ti Ti Ti", "tags": "00001001110001000001110011011001110110111000011011000011100110111100100022121212221221212222211121112112212222112212212112211122222111111211111111111111111111111111111", "positions_angstrom": [[8.664, 9.329, 6.254], [10.185, 8.838, 6.193], [7.684, 6.596, 6.107], [7.259, 2.282, 8.533], [8.899, 8.592, 11.158], [2.057, 10.131, 6.175], [5.978, 1.662, 7.739], [2.76, 5.353, 11.129], [4.122, 7.543, 11.937], [2.8, 2.354, 9.156], [9.453, 3.037, 5.26], [3.985, 9.291, 7.65], [4.941, 5.082, 6.28], [10.357, 0.313, 9.526], [10.035, 4.465, 7.509], [1.264, 8.725, 8.238], [8.048, 9.364, 7.774], [1.68, 3.224, 8.306], [7.469, 8.053, 8.573], [5.767, 8.19, 16.229], [3.548, 7.322, 9.449], [2.434, 0.376, 11.526], [6.226, 5.941, 5.764], [8.746, 0.332, 5.643], [5.262, 4.395, 9.221], [3.898, 6.414, 10.752], [8.416, 2.32, 7.417], [9.168, 0.922, 10.497], [4.132, 3.241, 9.374], [5.539, 1.998, 6.193], [4.389, 0.881, 5.923], [0.852, 6.649, 12.249], [10.308, 8.358, 10.406], [7.814, 1.317, 9.7], [3.386, 0.126, 6.964], [2.471, 1.763, 10.661], [0.473, 5.123, 9.902], [2.026, 5.938, 6.127], [8.777, 10.19, 11.508], [4.744, 9.071, 11.809], [6.737, 3.696, 9.148], [6.88, 1.986, 5.27], [7.811, 8.13, 5.506], [4.512, 8.522, 8.951], [0.859, 4.606, 8.423], [9.59, 2.227, 11.324], [9.938, 3.183, 12.611], [1.22, 8.806, 6.617], [1.141, 5.352, 11.38], [5.199, 5.473, 10.445], [9.922, 4.499, 5.88], [8.8, 5.603, 5.485], [1.813, 5.718, 7.728], [5.887, 7.891, 8.432], [8.692, 1.825, 16.25], [0.748, 4.031, 12.222], [6.012, 9.129, 12.801], [4.932, 5.23, 7.884], [3.539, 5.602, 5.662], [2.071, 9.695, 10.47], [1.378, 0.334, 12.737], [0.9, 5.006, 5.364], [4.96, 9.41, 10.236], [0.736, 9.41, 9.603], [7.767, 8.121, 10.125], [8.598, 7.714, 12.465], [4.967, 3.49, 5.969], [1.839, 7.519, 5.874], [9.756, 2.073, 17.516], [8.409, 1.913, 5.846], [7.998, 6.759, 7.721], [3.024, 1.074, 8.208], [5.432, 4.616, 21.985], [6.544, 2.866, 21.694], [1.467, 8.141, 18.282], [9.266, 9.864, 21.497], [2.824, 4.852, 19.224], [6.875, 1.117, 23.508], [3.006, 6.895, 17.629], [4.066, 1.114, 23.46], [9.264, 2.859, 21.493], [2.768, 9.863, 23.083], [0.415, 6.432, 17.959], [1.296, 9.863, 21.691], [6.546, 9.868, 21.695], [5.098, 6.26, 15.746], [0.181, 1.113, 21.974], [5.262, 4.62, 19.824], [0.182, 8.113, 21.976], [1.624, 8.114, 23.506], [1.623, 1.116, 23.5], [8.02, 2.863, 23.081], [0.182, 4.612, 21.975], [9.286, 2.947, 19.37], [9.404, 0.593, 15.481], [7.66, 9.533, 14.528], [5.433, 8.118, 21.983], [5.684, 6.371, 17.967], [9.47, 6.28, 19.347], [8.066, 7.758, 19.385], [4.016, 9.866, 21.5], [4.056, 6.436, 19.358], [2.031, 5.065, 17.042], [8.02, 9.866, 23.083], [6.877, 4.614, 23.511], [1.277, 1.128, 17.649], [9.318, 1.114, 23.453], [4.067, 4.615, 23.459], [1.295, 6.363, 21.693], [5.43, 1.117, 21.984], [5.211, -0.464, 17.819], [3.51, 7.76, 15.06], [2.769, 6.362, 23.085], [2.766, 2.863, 23.084], [9.244, 9.698, 19.29], [9.263, 6.362, 21.493], [4.066, 8.113, 23.456], [2.741, 8.2, 19.786], [1.623, 4.613, 23.505], [7.172, 1.263, 16.568], [2.601, 1.082, 19.264], [8.022, 6.364, 23.084], [6.876, 8.12, 23.51], [-0.299, 1.121, 19.811], [3.58, 2.962, 19.294], [1.967, 3.048, 17.78], [4.015, 6.364, 21.5], [9.318, 4.612, 23.45], [4.015, 2.864, 21.501], [1.295, 2.865, 21.688], [9.318, 8.109, 23.452], [6.296, 6.226, 14.061], [0.044, 8.128, 19.863], [5.282, 8.252, 19.784], [8.624, 7.358, 15.078], [6.6, 8.426, 18.143], [-0.062, 4.512, 19.904], [6.544, 6.367, 21.7], [3.853, -0.556, 19.395], [6.405, 4.348, 18.08], [7.372, -0.101, 19.098], [7.364, 2.594, 18.949], [8.29, 4.847, 18.59], [8.432, 9.029, 17.312], [5.02, 2.751, 17.906], [1.142, 5.694, 15.46], [3.753, 4.896, 16.123], [2.757, 9.635, 17.491], [7.364, 7.768, 13.782], [0.32, 9.139, 14.821], [10.37, 2.214, 13.824], [8.529, 3.262, 15.582], [0.578, 0.635, 14.376], [1.412, 7.284, 14.164], [5.095, 1.115, 19.876], [6.173, 0.571, 14.131], [6.413, 2.733, 13.887], [7.37, 4.092, 14.391], [4.414, 0.044, 15.12], [1.654, 1.046, 15.734], [8.689, 4.129, 13.054], [6.473, 4.738, 16.116], [0.271, 9.818, 17.935], [3.832, 10.372, 12.251], [9.078, 9.057, 15.596], [6.282, 1.181, 18.305], [4.089, 9.182, 16.108]]}, "run_times": ["melt and quench of 2 cells with the learned potential PET-MAD, 64 runs (167 atoms): 3,027 to 7,310 s each on 4 vCPUs (AMD EPYC, Intel Xeon).", "r²SCAN relaxation, 128 runs (167 atoms): 113 to 884 s each on 16 vCPUs (AMD EPYC, Intel Xeon).", "HSE06 single point, 4 runs (167 atoms): 478 to 940 s each on 16 vCPUs (AMD EPYC, Intel Xeon)."]}